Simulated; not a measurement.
{"formula": "LiNbO3", "space_group": "R3c", "property": "barrier to an ion's migration", "of": {"ion": "Li", "charge": 1, "mechanism": "vacancy", "path": "the easiest"}, "method": {"name": "r²SCAN in a supercell, on paths from nudged elastic bands in the learned potential PET-MAD", "program": "The DFT code, with UPET 0.3.1 and ASE 3.30 for the paths"}, "notes": ["The barrier is the least energy, above the lowest form of one isolated vacancy, at which the hops that were found join into an endless path. The energy to make the vacancy, its binding to other defects, and zero-point motion are left out.", "The supercell has 80 atoms and repeats every 10.3 Å, with the crystal's lattice held. The vacancy is made by removing Li⁺, against a uniform background charge, so no polaron goes with it.", "The potential's own values, the neighbours at the saddle and the size corrections come from structures that the learned potential PET-MAD relaxed and DFT didn't. The potential was trained on r²SCAN, and has no notion of charge.", "Each energy has its own size correction, for the strain between the defect and its periodic copies, which the potential finds in a cell of 320 atoms.", "The search follows a limited number of forms and hops, and can miss a lower path.", "Fixed settings of the search for hops, unless a run says otherwise: BFGS relaxes the defect's forms to 0.015 eV/Å or for 150 steps, whichever comes first. A band starts with 5 to 9 images between its ends, and has springs of 1 eV/Å² and the improved tangent. FIRE moves it to 0.3 eV/Å or for 25 steps, and then, with its top image climbing and looser limits for the others, to 0.04 eV/Å or for 80 steps. A band that passes a resting place is split there. A top image that hasn't settled is then moved on its own, by BFGS. A hop is given up if its ends relax to other places, if over 0.12 eV/Å is left on its top image, or if an atom jumps over 2.2 Å between images. In a larger cell BFGS relaxes each form and saddle to 0.01 eV/Å or for 110 steps, with a saddle kept from moving along its band. Any band still running 120 minutes into the search is stopped, and so is any relaxation at 180 minutes.", "Fixed settings of DFT's correction of a hop: it takes up to 10 quasi-Newton steps, which start from the potential's force constants and move no atom over 0.2 Å. They end once the next is predicted to change the energy by under 0.02 eV, or 0.06 after the last that is allowed, and that change is added. A saddle whose first forces reach 0.15 eV/Å (rms) is also tested by a step off it.", "The remaining notes are on the crystal's structure and ground state.", "In a wide-gap oxide of Ti, V, Nb, Ta, Mo or W, the gap in r²SCAN is typically 0 to 15% below the measured edge of absorption, by our tests."], "caution": "Some of these results are doubtful; see the notes after them.", "values": {"barrier_eV": 1.29, "path_crosses_the_crystal": "in all three directions", "hops_calculated_in_DFT": [{"between": "two Li sites", "length_Å": 3.76, "direction": "along ⟨2 −2 1⟩", "saddle_above_the_lowest_form_eV": 1.29}], "neighbours_of_the_moving_ion": {"at_the_limiting_saddle": "2 O at 1.74 to 1.80 Å, 3 more O at 2.05 to 2.55 Å and 4 Nb at 2.57 to 2.85 Å", "nearest_other_atom_there": "O at 2.94 Å", "nearest_O_there_had_they_not_moved": "1.43 to 1.63 Å", "nearest_O_when_it_is_on_its_lattice_site": "6 at 2.05 to 2.24 Å"}, "size_correction_in_the_barrier_eV": -0.04, "by_the_learned_potential_alone": {"barrier_eV": 1.22, "energies_along_the_limiting_hop_without_size_correction_eV": [0.0, 0.23, 0.85, 1.26, 1.12, 0.78, 0.4, 0.15, 0.0], "limiting_hop_bows_by_Å": 0.7}}, "structure": {"cell": {"a": 5.138, "c": 13.885}, "sites": [["Li", "6a", 0, 0, 0], ["Nb", "6a", 0, 0, 0.218], ["O", "18b", 0.0448, 0.3436, 0.281]], "relaxed_in": "r²SCAN", "starting_structure": "a measured one from the Crystallography Open Database"}, "measured": ["The measured activation energy for migration of its Li atoms is 1.18 eV, an activation energy of conduction, which may include making defects, from 430 to 890 °C, by impedance spectroscopy, on a near-stoichiometric single crystal (Tichy-Rács et al., arXiv:2403.06713, 2024).", "An activation energy can include the energy of making or freeing the defect that moves, and is a mean over the paths that are taken."], "ground_state": {"method": "r²SCAN", "program": "dft", "energy_above_hull_meV_per_atom": 0, "magnetic_order": "none"}, "notes_on_the_results": {"notes": ["For the vacancy and the saddle, DFT's energy is that of a structure which the potential relaxed and DFT didn't, since DFT's forces on it were already small.", "On the potential's vacancy and saddle, r²SCAN found forces of 0.06 eV/Å (rms), so small that the energy to be gained by relaxing was only estimated.", "In the supercell the potential has 1.26 eV for the saddle that limits its own easiest path, and on the same structures, with no atom moved, a second potential, PET-OMat, has 1.37 eV."]}, "run_times": {"this_property": ["The learned potential PET-MAD, relaxations and nudged elastic bands for a vacancy's hops (79 atoms, at least 2 paths, minima and saddles relaxed again with 319 atoms): 3.0 min on 16 vCPUs (AMD EPYC).", "The learned potential PET-MAD, finite-difference Hessian to precondition DFT's steps, 2 runs (79 atoms): 58 to 74 s each on 4 vCPUs (Intel Xeon).", "r²SCAN single point, 2 runs (79 atoms, 1 k-point, charged cell): 48 to 55 s each on 4 vCPUs (Intel Xeon).", "Together these used 63 vCPU-minutes."]}}